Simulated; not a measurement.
{"formula": "Sr2MnO3S", "space_group": "P4/nmm", "property": "plasma frequency and Fermi velocity", "method": {"name": "r²SCAN", "program": "The DFT code and BoltzTraP2 26.3.1", "known_error": "In our tests on 28 metals, its plasma frequencies missed the measured ones by 13% in the median and were mostly too high, most of all in the magnets Fe and FeSn, at 1.7 and 2.6 times the measured."}, "notes": ["BoltzTraP2 interpolated the bands from 2695 irreducible k-points. The sums over the Fermi surface are at 300 K, without spin–orbit coupling, averaged over magnetic domains. The plasma frequency is Drude's, unscreened. All electrons are taken to have one mean free path λ, which isn't calculated. Correlations that make electrons heavier are left out.", "These are the figures of the magnetic order that is given, and can change much with that order.", "The remaining notes are on the crystal's structure and ground state.", "Without a U, r²SCAN can turn an insulating oxide or halide with moments into a metal.", "r²SCAN can give a metal moments that are too large, or that the real one lacks, and can choose the wrong order."], "caution": "Some of these results are doubtful; see the notes after them.", "values": {"plasma_frequency_eV": 1.59, "rms_fermi_velocity_1e5_m_per_s": 3.24, "resistivity_times_mean_free_path_1e-16_ohm_m2": 71.4, "lowest_plasma_frequency_eV": 0.06, "highest_plasma_frequency_eV": 1.95, "resistivity_times_mean_free_path_along_best_axis_1e-16_ohm_m2": 47.6, "resistivity_times_mean_free_path_along_worst_axis_1e-16_ohm_m2": null}, "structure": {"origin_choice": 2, "cell": {"a": 3.928, "c": 13.573}, "sites": [["Sr", "2c", 0.25, 0.25, 0.0985], ["Sr", "2c", 0.25, 0.25, 0.3613], ["Mn", "2c", 0.25, 0.25, 0.7779], ["O", "2c", 0.25, 0.25, 0.9161], ["O", "4f", 0.75, 0.25, 0.2253], ["S", "2c", 0.25, 0.25, 0.5953]], "relaxed_in": "r²SCAN", "starting_structure": "a calculated one from the Alexandria database"}, "ground_state": {"method": "r²SCAN", "program": "dft", "energy_above_hull_meV_per_atom": 121, "magnetic_order": "antiferromagnetic"}, "notes_on_the_results": {"notes": ["The plasma frequency is 1.95 eV in the ab plane and 0.06 along c, with a root mean square of 1.59. On their own k-mesh, these sums have 0.14 states per eV and atom at the Fermi level.", "The resistivity times λ is 47.6 × 10⁻¹⁶ Ω m² in the ab plane and 43000 along c, with a harmonic mean of 71.4. A product of over 999 isn't given as a value, since it is only rough, and the k-mesh's noise can make it far too low.", "A plasma frequency under 0.2 eV may be mostly the k-mesh's noise.", "The remaining notes are on the crystal's structure and ground state.", "In its magnetic order, a distortion strains the crystal by up to 0.8%, which is averaged out in the structure that is given."]}, "run_times": {"this_property": ["r²SCAN single point with band energies, 17 runs (28 atoms, 256 k-points, spin-polarised): from 57 s (bands at 385 k-points) to 2.4 min (bands at 368 k-points) on 16 vCPUs (AMD EPYC), summing to 26 min.", "BoltzTraP2, band interpolation and Boltzmann transport, 5 runs (28 atoms, 14 bands): from 3 s (56 irreducible k-points) to 47 s (2,695 irreducible k-points) on 4 vCPUs (AMD EPYC), summing to 63 s.", "Together these used 7.0 vCPU-hours."]}}